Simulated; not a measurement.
{"material": "amorphous As₂₂Ge₂₁Se₅₁S₆", "nominal_atomic_percent": {"As": 22.0, "Ge": 21.0, "S": 6.0, "Se": 51.0}, "how_its_cells_were_made": "A learned potential (a NEP) cooled 6 melts of about 100 atoms (starting temperature 1200 K) at 0.7 K/ps, under 0.3 GPa, and another, PET-MAD, annealed them. VASP, in r²SCAN+rVV10 without spin, then relaxed each glass's atoms and volume at 0 K. The melts were cooled under a load, which was chosen to bring six trial glasses near their measured densities. So fast a quench leaves more disorder than a real glass has, and the composition may really crystallise or unmix.", "cell": "Number 1 of 6. One cell's values scatter about the glass's.", "atoms_in_the_cell": {"As": 22, "Ge": 21, "S": 6, "Se": 51}, "structure": {"method": "A learned potential's quench, last relaxed in r²SCAN+rVV10 by our DFT code.", "cubic_cell_side_angstrom": 14.337, "positions_angstrom": {"As": [[4.79, 0.44, 9.36], [13.54, 11.96, 2.33], [6.8, 4.17, 0.22], [12.43, 3.92, 13.72], [1.53, 14.08, 11.22], [4.88, 13.7, 6.21], [11.98, 0.87, 7.86], [7.44, 4.16, 7.46], [7.43, 1.89, 4.62], [6.51, 10.33, 6.81], [5.13, 2.51, 13.68], [4.04, 4.52, 12.7], [11.43, 11.27, 1.2], [13.61, 13.49, 8.64], [5.07, 1.65, 5.37], [4.92, 5.32, 4.37], [7.59, 10.54, 14.04], [10.84, 10.81, 3.56], [13.77, 12.78, 6.21], [1.42, 1.69, 12.78], [9.97, 4.78, 7.38], [14.03, 3.28, 2.61]], "Ge": [[10.28, 1.0, 11.14], [0.71, 7.89, 9.19], [14.28, 9.42, 6.52], [2.43, 5.97, 6.98], [0.51, 10.08, 13.78], [5.12, 12.43, 4.16], [9.31, 9.61, 11.16], [13.79, 9.52, 2.81], [7.09, 13.69, 7.22], [8.14, 11.89, 1.73], [7.96, 7.49, 8.52], [6.84, 2.4, 11.92], [9.79, 3.27, 1.91], [10.96, 5.28, 3.77], [4.6, 7.0, 1.1], [13.41, 2.16, 12.24], [0.23, 5.96, 5.4], [4.21, 9.57, 13.79], [12.23, 8.97, 11.37], [2.27, 0.39, 3.51], [1.44, 3.03, 5.75]], "S": [[6.6, 13.41, 9.39], [11.84, 8.75, 3.63], [6.44, 5.84, 8.51], [12.59, 10.83, 6.45], [13.86, 3.88, 6.41], [1.56, 0.82, 5.63]], "Se": [[13.07, 5.78, 2.97], [13.45, 7.35, 7.44], [13.21, 10.9, 12.27], [10.69, 3.34, 10.78], [5.47, 11.53, 13.51], [1.79, 4.08, 3.61], [3.53, 9.06, 1.67], [9.99, 6.39, 9.11], [0.88, 12.09, 0.62], [3.96, 13.88, 11.42], [10.34, 6.49, 5.7], [8.37, 11.84, 6.55], [2.64, 6.59, 9.33], [2.14, 3.62, 11.55], [7.96, 4.44, 12.4], [10.39, 8.01, 12.55], [14.17, 8.26, 0.81], [3.22, 3.71, 7.15], [10.6, 2.95, 4.15], [11.02, 9.97, 9.56], [1.2, 0.56, 8.99], [7.7, 2.28, 1.41], [0.28, 4.13, 0.44], [4.31, 1.55, 3.1], [2.8, 12.41, 3.58], [7.31, 4.45, 4.98], [1.33, 10.06, 8.35], [5.49, 10.15, 4.59], [5.79, 2.6, 9.81], [13.85, 7.27, 11.16], [12.92, 3.0, 10.03], [10.08, 13.27, 1.51], [7.22, 9.03, 10.19], [8.93, 11.61, 12.36], [8.31, 0.6, 12.42], [3.32, 5.05, 0.66], [4.35, 7.05, 5.83], [6.48, 13.44, 2.45], [11.72, 13.95, 5.79], [10.15, 14.13, 9.1], [5.61, 7.66, 13.39], [7.98, 8.47, 6.35], [1.16, 9.11, 4.49], [6.21, 6.64, 2.82], [11.39, 2.13, 0.57], [8.63, 10.0, 3.12], [9.62, 5.6, 1.78], [8.49, 1.22, 6.66], [0.67, 0.85, 1.94], [2.37, 9.77, 12.31], [12.2, 0.09, 12.26]]}}, "density": {"method": "The volume that VASP's r²SCAN+rVV10 gave after the learned potential's quench.", "known_error": "It was about 4% under the measured density in 32 chalcogenide glasses and films.", "g_per_cm3": 4.17}, "thermal_conductivity": {"method": "Calculated by the harmonic theory of Allen and Feldman, in r²SCAN+rVV10 without spin, by our plane-wave PAW DFT code. That relaxed the cell's atoms again at its volume, to 0.003 eV/Å, and found its force constants by perturbation theory, at 300 eV and Γ. They were interpolated to 4×4×4 wavevectors, with the long-ranged forces of the Born charges. A mode's diffusivity sums its couplings to the others by the heat flux, and we gave that sum's delta function a Gaussian's standard deviation of 0.44 meV, which is four spacings of the lower half of the modes. The modes have Bose–Einstein statistics, and the structure is frozen at every temperature. Anharmonicity, the long free paths of sound waves, any electrons' heat and a film's interfaces are left out.", "known_error": "It usually reads low, and it failed its check on changes. For about 35 chalcogenide glasses and films at room temperature, it gave a median of about 0.75 of the measured value, and 0.6 to 1.15 for eight in ten. Most bulk selenides read about 0.7, as did Ge₂Sb₂Te₅, the best-measured film, while one laboratory's films and two Te-rich glasses mostly read high. It followed the changes among bulk Ge–Ga–Se glasses, but among like tellurides it did worse than assuming none. Other temperatures are unchecked, and many such glasses soften or crystallise below 600 K.", "at_300_k_w_per_m_k": 0.159, "along_x_y_and_z_at_300_k_w_per_m_k": [0.191, 0.135, 0.151], "by_temperature_w_per_m_k": {"100 K": 0.142, "150 K": 0.151, "200 K": 0.156, "250 K": 0.158, "300 K": 0.159, "400 K": 0.16, "500 K": 0.161, "600 K": 0.161}}, "dielectric_response": {"method": "Perturbation theory in r²SCAN+rVV10 by our DFT code, on one shifted k-point, with the ions' part from the harmonic modes at Γ. One soft mode can dominate that part in a cell.", "known_error": "These weren't checked against measurements, and defect levels in a quenched cell's gap can inflate them. In 99 chalcogenide cells the electronic constant was a median 6% above that of a method in VASP, and the static one 9%.", "electronic_dielectric_constant": 6.94, "static_dielectric_constant": 10.7, "mean_born_charges_e": {"As": 1.04, "Ge": 2.34, "S": -1.48, "Se": -1.24}}, "run_times": ["r²SCAN+rVV10 relaxation, perturbation theory with a field and Allen–Feldman sums in our DFT code (100 atoms): 1,007 s on 16 vCPUs (AMD EPYC)."]}